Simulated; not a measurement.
{"formula": "Fr2SrV4O12", "space_group": "P4/mmm", "property": "lattice thermal conductivity", "of": {"temperature_K": 300}, "method": {"name": "the phonons' Boltzmann equation with three-phonon, four-phonon and isotope scattering, and wave-like tunnelling between branches, on forces from r²SCAN+U", "program": "The DFT code, and phono3py 4.13, with our own scripts for the force constants, the four-phonon rates and the isotopes' scattering", "known_error": "In our test of r²SCAN near 300 K on 44 crystals that are bonded in three dimensions, it lay typically 13% above single crystals' measured values and 50% above polycrystals', and one in ten was off by a factor of 2. Our first tests had four-phonon rates from the quartic constants alone. With this record's method, on r²SCAN's or r²SCAN+rVV10's forces from the DFT code, 68 crystals' conductivities near 300 K lay a median of 12% above their measured values, and missed them by a factor of 1.3 on average. Most of those have no molecular ion."}, "notes": ["The crystal is taken as perfectly ordered, and any mixing of its elements on one kind of site, as in a solid solution, would usually lower the conductivity, and greatly if their masses differ widely.", "The conductivity is a mean over directions, for the perfect lattice as it is at 0 K, whether or not that survives to this temperature.", "The force constants were fitted to the forces in 66 randomly displaced supercells, with Born charges found by perturbation theory with r²SCAN+U.", "The strongest bonds set the cubic forces' share, which says little of a loosely held atom.", "The carriers' medians are weighted by the heat that each mode carries, and that of the free path needn't be the product of the other two. These medians follow whichever modes still carry the heat, so more scattering can raise them.", "Branches are counted from the lowest at each wavevector.", "The phonons' mesh has 441 wavevectors, and a listed mode's share of the heat is that of all its equivalent wavevectors together. The modes nearest Γ also stand for the longer waves that the mesh misses, so their shares, and those of the lowest frequencies, depend on the mesh.", "Tunnelling between branches is in the conductivity, and is left out of the shares of the heat and of the medians.", "An element's sites are numbered in the order in which the structure lists them.", "Fr is taken as one isotope, and the defects that radioactive decay leaves in a real crystal, which lower its conductivity, are left out.", "Wavevectors q are in the reciprocal axes of the conventional cell.", "The vibrations are calculated without spin–orbit coupling, which can shift them with such heavy atoms.", "The remaining notes are on the crystal's structure and ground state.", "Nearly all the compounds of Fr from which the hull is built are copies of like elements' compounds, so a missing competing phase is likelier than usual.", "In our tests on oxides, the gap in r²SCAN with a U missed measured ones by 0.5 eV on average, and was about as often too wide as too narrow."], "values": {"conductivity_W_per_m_K": 1.3, "conductivity_by_axis_W_per_m_K": {"a": 1.2, "b": 1.2, "c": 1.5}, "isotopically_pure_conductivity_W_per_m_K": 1.3, "conductivity_in_100_nm_grains_W_per_m_K": 1.2, "conductivity_by_axis_within_one_100_nm_grain_W_per_m_K": {"a": 1.2, "b": 1.2, "c": 1.3}, "frequency_below_which_heat_is_carried_in_100_nm_grains_cm-1": {"50%": 103, "90%": 833}, "percent_of_heat_by_the_lowest_three_branches_in_100_nm_grains": 27, "lattice_thermal_diffusivity_mm2_per_s": 0.79, "isochoric_heat_capacity_MJ_per_m3_K": 1.67, "heat_carriers": {"median_free_path_nm": 2.8, "median_speed_km_per_s": 1.8, "median_lifetime_ps": 1.5, "percent_of_heat_capacity_that_carries_half_the_heat": 6.4}, "frequency_below_which_heat_is_carried_cm-1": {"50%": 94, "90%": 826}, "percent_of_heat_by_frequency_cm-1": {"0 to 100": 53, "100 to 200": 15, "200 to 300": 10, "300 to 400": 10, "400 to 500": 1, "500 to 600": 1, "600 to 700": 0, "700 to 800": 0, "800 to 900": 6, "over 900": 4}, "percent_of_heat_by_branch": {"1": 10, "2": 12, "3": 11, "4": 1, "5": 1, "6": 1, "7 to 57": 64}, "modes_that_carry_the_most_heat": [{"branch": 3, "at": "q = (1/7, 0, 0)", "equivalent_wavevectors": 4, "frequency_cm-1": 27, "speed_km_per_s": 3.9, "lifetime_ps": 12, "percent_of_heat": 3.3}, {"branch": 2, "at": "q = (1/7, 0, 1/9)", "equivalent_wavevectors": 8, "frequency_cm-1": 21, "speed_km_per_s": 2.1, "lifetime_ps": 22, "percent_of_heat": 3.1}, {"branch": 3, "at": "q = (0, 0, 1/9)", "equivalent_wavevectors": 2, "frequency_cm-1": 27, "speed_km_per_s": 3.8, "lifetime_ps": 18, "percent_of_heat": 2.7}, {"branch": 3, "at": "q = (1/7, 0, 1/9)", "equivalent_wavevectors": 8, "frequency_cm-1": 36, "speed_km_per_s": 3.2, "lifetime_ps": 6.7, "percent_of_heat": 2.2}, {"branch": 1, "at": "q = (1/7, 0, 0)", "equivalent_wavevectors": 4, "frequency_cm-1": 13, "speed_km_per_s": 2.1, "lifetime_ps": 24, "percent_of_heat": 1.9}, {"branch": 1, "at": "q = (1/7, 1/7, 1/9)", "equivalent_wavevectors": 8, "frequency_cm-1": 24, "speed_km_per_s": 1.9, "lifetime_ps": 13, "percent_of_heat": 1.4}, {"branch": 1, "at": "q = (1/7, 0, 1/9)", "equivalent_wavevectors": 8, "frequency_cm-1": 19, "speed_km_per_s": 2.0, "lifetime_ps": 9.9, "percent_of_heat": 1.3}, {"branch": 2, "at": "q = (1/7, 1/7, 0)", "equivalent_wavevectors": 4, "frequency_cm-1": 23, "speed_km_per_s": 2.4, "lifetime_ps": 14, "percent_of_heat": 1.3}], "heat_capacity_weighted_anharmonic_linewidth_percent_of_frequency": 3.6, "cubic_forces_at_classical_thermal_displacements_percent_of_harmonic": 15, "four_phonon_percent_of_heat_carrying_phonons_scattering": 14, "tunnelling_percent_of_conductivity": 20}, "structure": {"cell": {"a": 7.944, "c": 5.668}, "sites": [["Fr", "2e", 0, 0.5, 0.5], ["Sr", "1b", 0, 0, 0.5], ["V", "4j", 0.2773, 0.2773, 0], ["O", "4n", 0.2381, 0.5, 0], ["O", "8r", 0.1939, 0.1939, 0.2379]], "relaxed_in": "r²SCAN+U (U = 1 eV on V)", "starting_structure": "a guess, made by putting other elements into another crystal's structure, with its cell estimated from like compounds, by learned potentials and a fit to DFT's volumes"}, "ground_state": {"method": "r²SCAN+U", "program": "dft", "energy_above_hull_meV_per_atom": 0, "magnetic_order": "none"}, "notes_on_the_results": {"notes": ["The isotopes' scattering is by Tamura's formula, with each atom's density of modes from our own sum over 17,543 wavevectors, in place of phono3py's widths.", "The four-phonon rates are our own sum of the golden rule. Beside the quartic constants, their amplitude has the cubic ones in second order, which cancel much of the quartic term where stiff bonds swing.", "Resonances, which the three-phonon rates already count, are subtracted from the four-phonon ones, and a rate that then falls below zero is set to zero.", "The conductivity would be 16% higher without four-phonon scattering, and 1% lower in the relaxation-time approximation.", "Our own correction for the longest sound waves, which phono3py's mesh samples poorly, gives 7% of the conductivity.", "The grains' walls are taken to scatter every phonon. The conductivity in grains includes 0.27 W/(m K) of tunnelling, which was calculated again with the walls' scattering added to the modes' widths. The values by axis within one grain include tunnelling.", "Tunnelling isn't calculated again for the mean values without four-phonon scattering and with one isotope of each element, but is held at 0.27 W/(m K).", "By the fitted force constants, the lowest optical mode at Γ is 49 cm⁻¹, moving the atoms mostly perpendicular to c, with 91% of its kinetic energy on Fr; and the lowest mode of the waves that double the cell, at X, is 35 cm⁻¹, moving the atoms mostly along c, with 67% of its kinetic energy on Fr, 21% on O (19% on O2) and 12% on V. Under 40 cm⁻¹ the fit can be off by tens of cm⁻¹, and can hide a weak instability. A mode can be low because its atoms are heavy, so these shares needn't show which atom is held most loosely.", "A separate calculation of its harmonic spectrum, by frozen waves, found no imaginary mode at its own wavevectors."]}, "run_times": {"this_property": ["Drawing of randomly displaced supercells: 2 s on 4 vCPUs (Intel Xeon).", "r²SCAN+U single point, 62 runs: from 29 s (95 atoms, 2 k-points) to 5.3 min (95 atoms, 3 k-points) on 16 vCPUs, summing to 98 min.", "r²SCAN+U single point, 8 runs (57 atoms, 4 k-points): 2.0 to 3.4 min each on 4 vCPUs (Intel Xeon), summing to 24 min.", "r²SCAN+U DFPT permittivity and Born charges with their ground state (19 atoms, 24 k-points): 98 s on 16 vCPUs (Intel Xeon).", "phono3py and our own script, phonon Boltzmann transport with three-phonon scattering and randomly sampled four-phonon processes, after a fit of force constants to given forces (19 atoms, 441 three-phonon q-points): 9.7 min on 16 vCPUs (AMD EPYC).", "Together these used 31 vCPU-hours."]}}